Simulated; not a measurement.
{"title": "A matched pair for the selective deposition of HfO₂: HfCp(NMe₂)₃, with butanal as the inhibitor, on Ru(0001) and on SiO₂", "precursor": "HfCp(NMe₂)₃ [(cyclopentadienyl)tris(dimethylamido)hafnium]", "inhibitor": "butanal", "co-reactant": "H₂O [water]", "series": ["Selective deposition: each precursor, after butanal, on two surfaces. The first is bare Ru(0001), and the second is amorphous SiO₂ with 4.1 OH per nm²"], "method": "Plane-wave PAW DFT, on periodic slabs. Learned potentials quenched any glass and proposed the poses and paths, and r²SCAN+rVV10 refined the lowest, so it gives the structures, bond lengths and charges. The other functionals' energies are single points on those structures, with hybrids only where the slab has a gap. A lower pose or path may exist, and only a few sorts of first reaction were searched. On a layer those were up to three sorts at what is left of the surface, and one attack on the inhibitor.", "known_errors": "Such calculations failed our test of whether they predict a measured selectivity. A kinetic rule, which we fixed beforehand, turned their energies into a call of growth on one surface, on the other, or with no selectivity. It was right for 22 of 50 published cases (44%), where always saying “no selectivity” is right for 25. Of the 25 selective cases it got 6 and had 3 backwards, and it called 9 of the other 25 selective. Where all the functionals agreed it was right for 19 of 38. On 24 further cases it got 11, as does that same guess. This tests the slabs, the energies and that rule together, and says nothing of any one energy's accuracy. The simpler comparisons of rates that are given here weren't tested themselves, and neither they nor the methods' agreement should be read as a forecast of whether or where a film grows. Each surface is one small, ideal patch, which is taken to stay as it is. A rate is that of the most reactive site that was found, however scarce, so a face with few such sites can seem as reactive as one with many. Steps, grain boundaries, dirt, later reactions, the precursor's decomposition in the gas and the growth of nuclei are left out, so a ratio of first steps' rates isn't a film's selectivity. This method's transition states missed our check against measurements: r²SCAN+rVV10 put 18 of 19, mostly of small molecules on silicon and metals, lower against the gas than experiments do, and was off by 0.38 eV on average (76% of their mean size, or 3.7 decades in a rate at 250 °C), and rev-vdW-DF2 by 0.30 eV (59%). A second check judged r²SCAN+rVV10's mean errors by pass marks that we fixed beforehand. Its measurements are mostly of small molecules, and its desorptions mostly of weakly bound ones, near 200 K. The 55 free-energy barriers to desorption from metals were 22% off, mostly too high, which passes, but is no better than guessing one value for all (rev-vdW-DF2 was 30% off, mostly too low, and misses). Without Au and Ag r²SCAN+rVV10's error is 32%, which would miss. The 31 on bare oxides and graphite were 18% off, which passes (rev-vdW-DF2 was 29% off, and misses). The 20 prefactors of desorption were 1.5 decades off, mostly too high, which only just passes, but is no better than guessing one value for all. The 16 free-energy barriers to a first reaction on metals were 26% off, mostly too low, which misses (rev-vdW-DF2 was 26% off, mostly too low, and misses). The 14 free-energy barriers to a layer's decomposition on metals were 51% off, mostly too high, which misses, and is no better than guessing one value for all (rev-vdW-DF2 was 50% off, and misses). The worst was four times too high, in a perfect layer that left its fragments no free site, and 3 more layers gave no value. The 10 chances that a precursor reacts at a collision were 4.2 decades off, too high in 8, which misses, and is no better than guessing one value for all (rev-vdW-DF2 was 4.0 decades off, too high in 8, and misses). About half of those references are our estimates from the dose that saturates a face, whereas the calculation is for its best site. The 12 chances that H₂ or CH₄ reacts at a collision with a metal were 1.6 decades off, too high in 12, which passes (rev-vdW-DF2 was 1.0 decades off, too high in 10, and passes). The 43 full layers' densities were 27% off, which misses. On metals the outcome was right for 42 of 43 molecules that react on heating, and 18 of 27 that leave whole, which misses. Another 5 of its slowest cases hadn't ended. No rate was checked for a precursor of Mo, Ru or Hf, on a native oxide, or for any precursor on a layer. The SiO₂ slab isn't in its lowest form. The values here count from the slab as it was prepared, unless they say otherwise.", "definitions": "Energies are electronic ones, in eV, with no zero-point term. A binding energy, a top and a reaction energy count from the surface and the molecule apart, and are negative where they lie lower. A reaction's top is its highest saddle, or what stands in for one, and its products may lie higher still. Its barrier is that top above the whole molecule's bound state, as it's given. No barrier was searched between that state and the gas or a path's start, so the desorption barrier is taken as the binding's size. A reaction's values are those of the site where its path was followed, and its product may lie lower at another. A table of the fastest reaction's rates takes each method's own fastest at each temperature. But on a layer each reaction's way in from the gas was followed too, and gives the top where it's the harder step. A layer's loss counts from the intact layer, with any co-reactant apart. It's that of one of the better-held molecules, so a weaker one may go sooner, and the last ones later. A method that has no value for it is given r²SCAN+rVV10's in the fates. Those and the uptakes are a freshly dosed layer's, before any co-reactant. A star marks what is bound to the surface, and ·H a molecule or ligand that has taken up a hydrogen.", "rates": {"about": "Rates are by transition-state theory, from each named method's energies on r²SCAN+rVV10's structures, with a value for each temperature. The spread is the range of the methods' logarithms. rev-vdW-DF2 and optB88-vdW are close kin, so their agreement shows little. Gases are ideal, with their translation, rigid rotation, symmetry number and spin. Calculated vibrations are r²SCAN+rVV10's harmonic ones, of the whole molecule and of the surface's light atoms that it engages. A small imaginary one counts as real, and any under 50 cm⁻¹ is raised to that. Estimated vibrations come from a rule of ours, which turns a gas's rigid motions into soft vibrations and is fitted to calculated ones, so their prefactors are only typical ones. On 919 calculated states, most of them outside that fit, it misses the free energy's thermal part by 12% on average (about 13-fold in a rate at 280 °C), and by far more with bulky ligands, so it's shifted to match a like calculated state where there is one. For a bulky precursor that is bonded or reacting on an insulator's layer, that shift instead comes from fits of ours to how tightly its structure is held, made on about 4,000 calculated states. With each face left out in turn, they miss those states' thermal part by 5% on average (about threefold in a rate at 250 °C). They're less sure in the most crowded states, and at a top that is no saddle. On a conductor's layer the same fits are used, and are less sure, since they were made on insulators. They're corrected there by half of their mean miss on the clean face, for that precursor or else for others. Every site is taken to cover 0.2 nm², to match the calculated one, to ignore its neighbours and to trap each molecule that strikes it while it's empty. Desorption follows from that by detailed balance. “At once” marks a constant over kT/h, about 10¹³ s⁻¹, where this theory fails and no spread is given. A reaction's rate is how fast an unreacted site is converted for good, if that were its only reaction. A product can fall back until its by-product leaves, or until a further step uses it up, which is assumed to take a second. Only the time that a site spends unreacted is counted, so a rate can exceed that step's. A layer's group that leaves as a molecule counts as lost only once it's in the gas. An H atom that splits off an arriving molecule on a metal is assumed not to return. The rate includes the wait for a molecule, so it can't exceed the collisions, and methods that all reach that limit may still differ on the barrier. Tunnelling, other conformers and a weakly bound molecule's free gliding are left out, so the spread isn't the whole error. These are single steps on an ideal face, and not rates of growth.", "celsius": [150, 250, 350], "pressures_Pa": {"precursor": 10, "inhibitor": 100, "co-reactant": 100}}, "surfaces": {"Ru(0001)": {"is": "bare Ru(0001)", "work_function_eV": {"r²SCAN+rVV10": 5.15}}, "SiO₂": {"is": "amorphous SiO₂ with 4.1 OH per nm²", "note": "This is one patch of 1.5 nm² of one glass, whose sites differ from each other and from other patches'. It has strained small rings, and hollows about 5 Å deep.", "slab's_band_edges_from_the_vacuum_eV": {"r²SCAN+rVV10": {"highest_filled": -8.15, "lowest_empty": -1.93}, "HSE06-D3(BJ)": {"highest_filled": -9.09, "lowest_empty": -1.75}}}}, "precursor_on_the_clean_surfaces": {"SiO₂": {"cell": "1.45 nm², 101 atoms before the gas, 1×1 k-points and 540 eV", "doubts": ["Some of these results are doubtful; see the notes after them."], "whole_molecule": {"held_by": "1 hydrogen bond between its N and the face's H", "shortest_distances_Å": {"its N to the face's H": 1.6}, "its_most_stretched_bond": "Hf–N, by 5%", "bader_charge_of_the_bound_molecule_e": 0.15, "binding_energy_eV": {"r²SCAN+rVV10": -1.3, "rev-vdW-DF2": -1.15, "optB88-vdW": -1.51, "HSE06-D3(BJ)": -1.37, "ωB97M-V": -1.32, "spread": "0.36 eV (28%)"}, "vibrations": "calculated", "desorption": {"log10_prefactor_per_second_at_250_C": 20.6, "log10_rate_constant_per_second": {"r²SCAN+rVV10": [6.2, 9.0, 10.9], "rev-vdW-DF2": [8.0, 10.4, 12.0], "optB88-vdW": [3.7, 6.9, 9.1], "HSE06-D3(BJ)": [5.4, 8.3, 10.3], "ωB97M-V": [6.0, 8.8, 10.7], "spread": [4.3, 3.5, 2.9]}}}, "fastest_reaction_by_r²SCAN+rVV10_at_250_C": {"equation": "O–H* + HfCp(NMe₂)₃ → O–Hf(C₅H₅)(NMe₂)₂* + HNMe₂", "sort": "exchange of its NMe₂ with the face's O–H", "lengths_at_its_top_Å": {"O–H, parting": 1.85, "H–N, forming": 1.02, "Hf–O, forming": 2.92}, "reaction_energy_with_the_by_product_in_the_gas_eV": {"r²SCAN+rVV10": -1.74, "rev-vdW-DF2": -1.66, "optB88-vdW": -1.95, "HSE06-D3(BJ)": -1.9, "ωB97M-V": -1.85, "spread": "0.29 eV (17%)"}, "desorption_barrier_of_the_by_product_eV": {"r²SCAN+rVV10": 0.58, "rev-vdW-DF2": 0.46, "optB88-vdW": 0.57, "HSE06-D3(BJ)": 0.44, "ωB97M-V": 0.62, "spread": "0.18 eV (31%)"}, "vibrations": "calculated"}, "log10_rate_of_the_fastest_reaction_per_site_per_second": {"r²SCAN+rVV10": [4.1, 4.1, 4.0], "rev-vdW-DF2": [4.1, 4.1, 4.0], "optB88-vdW": [4.1, 4.1, 4.0], "HSE06-D3(BJ)": [4.1, 4.1, 4.0], "ωB97M-V": [4.1, 4.1, 4.0], "spread": [0.0, 0.0, 0.0]}, "other_reactions": [{"equation": "O–H* + HfCp(NMe₂)₃ → O–Hf(NMe₂)₃* + CpH", "doubts": ["Some of these results are doubtful; see the notes after them."], "r²SCAN+rVV10": {"reaction_energy_with_the_by_product_in_the_gas_eV": -0.67}, "notes_on_the_results": {"doubts": ["Another proposed path, which might be lower, came to nothing in DFT."]}}], "notes_on_the_results": {"doubts": ["One of its paths starts from a minimum at about -1.8 eV in r²SCAN+rVV10, which lies below the bound molecule but wasn't counted as whole. A molecule that settles there is held more firmly, and may face higher barriers, than is given."]}}}, "inhibitor_on_the_clean_surfaces": {"Ru(0001)": {"cell": "1.01 nm², 64 atoms before the gas, 3×3 k-points and 540 eV", "whole_molecule": {"held_by": "2 bonds between its C and the face's Ru, 2 bonds between its O and the face's Ru and 1 bond between its H and the face's Ru", "shortest_distances_Å": {"its C to the face's Ru": 2.16, "its O to the face's Ru": 2.12, "its H to the face's Ru": 1.82}, "its_most_stretched_bond": "C–O, by 12%", "bader_charge_of_the_bound_molecule_e": -0.56, "binding_energy_eV": {"r²SCAN+rVV10": -1.67, "rev-vdW-DF2": -1.35, "optB88-vdW": -1.28, "spread": "0.39 eV (23%)"}, "vibrations": "calculated", "desorption": {"log10_prefactor_per_second_at_250_C": 18.3, "log10_rate_constant_per_second": {"r²SCAN+rVV10": [-1.5, 2.3, 4.8], "rev-vdW-DF2": [2.2, 5.3, 7.4], "optB88-vdW": [3.1, 6.0, 8.0], "spread": [4.6, 3.7, 3.2]}}}, "fastest_reaction_by_r²SCAN+rVV10_at_250_C": {"equation": "butanal → C₄H₇O* + H*, by C–H scission", "doubts": ["Some of these results are doubtful; see the notes after them."], "sort": "scission of one of its C–H bonds", "lengths_at_its_top_Å": {"C–H, parting": 1.49}, "bader_charge_of_the_gas's_atoms_at_its_end_e": -0.89, "barrier_eV": {"r²SCAN+rVV10": 0.11, "rev-vdW-DF2": 0.15, "optB88-vdW": 0.22, "spread": "0.11 eV (100%)"}, "top_eV": {"r²SCAN+rVV10": -1.56, "rev-vdW-DF2": -1.21, "optB88-vdW": -1.06, "spread": "0.50 eV (32%)"}, "vibrations": "calculated", "log10_prefactor_per_second_at_250_C": 13.0, "notes_on_the_results": {"doubts": ["Its reaction energy is that of a lower form of the product, to which no way was calculated."]}}}, "SiO₂": {"cell": "1.45 nm², 101 atoms before the gas, 1×1 k-points and 540 eV", "whole_molecule": {"held_by": "2 hydrogen bonds between its O and the face's H", "shortest_distances_Å": {"its O to the face's H": 1.8}, "bader_charge_of_the_bound_molecule_e": 0.05, "binding_energy_eV": {"r²SCAN+rVV10": -1.19, "rev-vdW-DF2": -1.14, "optB88-vdW": -1.36, "HSE06-D3(BJ)": -1.23, "ωB97M-V": -1.19, "spread": "0.22 eV (18%)"}, "vibrations": "calculated", "desorption": {"log10_prefactor_per_second_at_250_C": 18.0, "log10_rate_constant_per_second": {"r²SCAN+rVV10": [5.1, 7.6, 9.2], "rev-vdW-DF2": [5.7, 8.1, 9.6], "optB88-vdW": [3.0, 5.9, 7.8], "HSE06-D3(BJ)": [4.6, 7.2, 8.9], "ωB97M-V": [5.1, 7.6, 9.2], "spread": [2.7, 2.2, 1.8]}}}, "fastest_reaction_by_r²SCAN+rVV10_at_250_C": {"equation": "O–H* + butanal → O–(butanal·H)*", "doubts": ["Some of these results are doubtful; see the notes after them."], "sort": "addition of the face's O–H across its C=O bond", "lengths_at_its_top_Å": {"O–H, parting": 1.63, "H–O, forming": 1.02, "C–O, forming": 2.07}, "bader_charge_of_the_gas's_atoms_at_its_end_e": -0.03, "barrier_eV": {"r²SCAN+rVV10": 1.19, "rev-vdW-DF2": 1.15, "optB88-vdW": 1.25, "HSE06-D3(BJ)": 1.35, "ωB97M-V": 1.41, "spread": "0.26 eV (22%)"}, "top_eV": {"r²SCAN+rVV10": 0.0, "rev-vdW-DF2": 0.01, "optB88-vdW": -0.12, "HSE06-D3(BJ)": 0.12, "ωB97M-V": 0.22, "spread": "0.34 eV"}, "vibrations": "calculated", "log10_prefactor_per_second_at_250_C": 12.4, "notes_on_the_results": {"doubts": ["By r²SCAN+rVV10 at 250 °C its product mostly falls back, so its rate rests on the assumed further step, and would be higher if that is quicker."]}}, "other_reactions": [{"equation": "butanal → C₄H₈O*, with new covalent bonds"}]}}, "inhibitor_layers": {"Ru(0001)": {"form": "a layer of C₄H₇O from butanal, held by C–Ru and O–Ru bonds (butanal → C₄H₇O* + ½ H₂)", "molecules_in_the_cell": 6, "molecules_per_nm2": 3.8, "height_Å": 4.8, "bonds_to_the_face": {"C–Ru": {"for_each_molecule": 3.0, "mean_Å": 2.32}, "O–Ru": {"for_each_molecule": 1.5, "mean_Å": 2.18}}, "share_of_the_face_hidden_from_above": 0.96, "widest_opening_from_above_Å": 0.7, "widest_opening_with_one_missing_Å": 2.8, "energy_of_adding_the_first_eV": {"r²SCAN+rVV10": -1.62, "rev-vdW-DF2": -1.35, "optB88-vdW": -1.27, "spread": "0.35 eV (22%)"}, "loss_by_H₂O": {"equation": "C₄H₇O* + H₂O → butanal + OH*", "doubts": ["Some of these results are doubtful; see the notes after them."], "top_eV": {"rev-vdW-DF2": 0.17, "optB88-vdW": 0.21}, "reaction_energy_with_the_by_product_in_the_gas_eV": {"rev-vdW-DF2": 0.55, "optB88-vdW": 0.58}, "vibrations": "calculated", "log10_rate_per_molecule_per_second": {"optB88-vdW": [-0.5]}, "notes_on_the_results": {"doubts": ["This is of H₂O's binding. The face has rearranged under the bound molecule, in that 1 of its Ru–O bonds parted. The binding includes that, and no barrier to it was searched for.", "The layer is crowded, in that its weakest molecule gains 0.3 eV less than a lone one in r²SCAN+rVV10. Any one molecule's loss can relieve that, so a fast loss may only thin the layer."]}}}, "SiO₂": {"no_layer": "No layer was built, since by r²SCAN+rVV10 the whole molecule leaves within a second even at 100 °C, and no reaction that was found would leave a lasting product within an hour at 1 kPa and up to 400 °C."}}, "precursor_on_a_full_layer": {"Ru(0001)": {"cell": "1.57 nm², with 172 atoms in the slab and its layer, 2×2 k-points and a cutoff of 540 eV", "whole_molecule": {"held_by": "no bond or hydrogen bond, going by distances", "shortest_distances_Å": {"its H to an inhibitor's H": 1.96}, "height_of_its_Hf_above_the_undisturbed_layer's_highest_heavy_atom_Å": 2.5, "bader_charge_of_the_bound_molecule_e": 0.03, "binding_energy_eV": {"r²SCAN+rVV10": -0.77, "rev-vdW-DF2": -0.59, "optB88-vdW": -0.96, "spread": "0.37 eV (48%)"}, "vibrations": "estimated", "desorption": {"log10_prefactor_per_second_at_250_C": 19.1, "log10_rate_constant_per_second": {"r²SCAN+rVV10": [11.3, 12.8, "at once"], "rev-vdW-DF2": ["at once", "at once", "at once"], "optB88-vdW": [9.0, 11.0, 12.3]}}}, "fastest_reaction_by_r²SCAN+rVV10_at_250_C": {"equation": "HfCp(NMe₂)₃ → C₁₁H₂₂HfN₃* + H*, by C–H scission", "doubts": ["Some of these results are doubtful; see the notes after them."], "sort": "scission of one of its C–H bonds", "lengths_at_its_top_Å": {"C–H, parting": 1.81}, "barrier_eV": {"r²SCAN+rVV10": 1.18, "rev-vdW-DF2": 1.18, "optB88-vdW": 1.17, "spread": "0.01 eV (1%)"}, "top_eV": {"r²SCAN+rVV10": 0.41, "rev-vdW-DF2": 0.59, "optB88-vdW": 0.21, "spread": "0.38 eV (93%)"}, "reaction_energy_eV": {"r²SCAN+rVV10": -0.19, "rev-vdW-DF2": -0.05, "optB88-vdW": -0.42, "spread": "0.37 eV (195%)"}, "vibrations": "estimated", "log10_prefactor_per_second_at_250_C": 11.5, "notes_on_the_results": {"doubts": ["By r²SCAN+rVV10 at 250 °C its H could return within a second, so its rate holds only if that H is carried off.", "Its saddle wasn't followed down to the reactants and the products.", "Its product has a HfC₁₁H₂₂N₃ with no bond to the face or the layer. Whether that would stay wasn't calculated."]}}, "log10_rate_of_the_fastest_reaction_per_site_per_second": {"r²SCAN+rVV10": [-7.3, -6.6, -6.2], "rev-vdW-DF2": [-9.4, -8.3, -7.6], "optB88-vdW": [-4.9, -4.7, -4.5], "spread": [4.5, 3.6, 3.1]}, "other_reactions": [{"equation": "HfCp(NMe₂)₃ → Hf(C₅H₅)(NMe₂)₂* + NMe₂*", "doubts": ["Some of these results are doubtful; see the notes after them."], "r²SCAN+rVV10": {"reaction_energy_eV": 0.98}, "notes_on_the_results": {"doubts": ["At 250 °C its product mostly falls back.", "Its saddle wasn't followed down to the reactants and the products."]}}, {"equation": "[C₄H₇O]* + HfCp(NMe₂)₃ → NMe₂* + [C₄H₇O]Hf(C₅H₅)(NMe₂)₂*, where the inhibitor's group is in square brackets", "doubts": ["Some of these results are doubtful; see the notes after them."], "r²SCAN+rVV10": {"reaction_energy_eV": -0.38}, "notes_on_the_results": {"doubts": ["Its saddle wasn't followed down to the reactants and the products.", "Its product is a neutral HfC₁₃H₂₄N₂O with no bond to the face or the layer, which could desorb. That wasn't calculated, so its rate isn't that of anything's staying, and leaves out any escape before that product falls back."]}}]}}, "precursor_on_a_layer_with_one_molecule_missing": {"Ru(0001)": {"cell": "1.57 nm², with 160 atoms in the slab and its layer, 2×2 k-points and a cutoff of 540 eV", "doubts": ["Some of these results are doubtful; see the notes after them."], "whole_molecule": {"held_by": "no bond or hydrogen bond, going by distances", "shortest_distances_Å": {"its H to the face's Ru": 2.04}, "height_of_its_Hf_above_the_undisturbed_layer's_highest_heavy_atom_Å": 1.5, "bader_charge_of_the_bound_molecule_e": 0.1, "binding_energy_eV": {"r²SCAN+rVV10": -0.96, "rev-vdW-DF2": -0.74, "optB88-vdW": -1.14, "spread": "0.40 eV (42%)"}, "vibrations": "estimated", "desorption": {"log10_prefactor_per_second_at_250_C": 19.1, "log10_rate_constant_per_second": {"r²SCAN+rVV10": [9.0, 10.9, 12.2], "rev-vdW-DF2": [11.6, "at once", "at once"], "optB88-vdW": [6.8, 9.2, 10.8], "spread": [4.8, null, null]}}}, "fastest_reaction_by_r²SCAN+rVV10_at_250_C": {"equation": "HfCp(NMe₂)₃ → C₁₁H₂₂HfN₃* + H*, by C–H scission", "doubts": ["Some of these results are doubtful; see the notes after them."], "sort": "scission of one of its C–H bonds", "lengths_at_its_top_Å": {"C–H, parting": 1.6}, "barrier_eV": {"r²SCAN+rVV10": 0.45, "rev-vdW-DF2": 0.5, "optB88-vdW": 0.66, "spread": "0.21 eV (47%)"}, "top_eV": {"r²SCAN+rVV10": -0.51, "rev-vdW-DF2": -0.24, "optB88-vdW": -0.48, "spread": "0.27 eV (53%)"}, "reaction_energy_eV": {"r²SCAN+rVV10": -1.11, "rev-vdW-DF2": -0.72, "optB88-vdW": -0.86, "spread": "0.39 eV (35%)"}, "vibrations": "estimated", "log10_prefactor_per_second_at_250_C": 11.9, "notes_on_the_results": {"doubts": ["By r²SCAN+rVV10 at 250 °C its H could return within a second, so its rate holds only if that H is carried off."]}}, "log10_rate_of_the_fastest_reaction_per_site_per_second": {"r²SCAN+rVV10": [3.8, 2.6, 1.7], "rev-vdW-DF2": [0.8, 0.0, -0.5], "optB88-vdW": [3.6, 2.3, 1.4], "spread": [3.0, 2.6, 2.2]}, "notes_on_the_results": {"doubts": ["The search moved inhibitors by up to 1.6 Å across the face, and the energies include that. No barrier to those moves was calculated, so the layer may block more than this shows."]}}}, "comparison": {"about": "These are calculated steps on ideal slabs, and no forecast of whether or where a film grows, even where the methods agree. A rule that we built on such steps called 22 of 50 published cases of selective deposition rightly (44%), where always saying “no selectivity” gets 25. What follows comes from the same states as the rates above. The precursor's uptake is how often an empty site gains it for at least a second. Where the bound molecule stays that long, every collision is assumed to count, less any that a calculated saddle before that state turns back. Otherwise it's the collisions times the chance of its likeliest reaction that leaves its central atom there. It has a range where a product can fall back or carry that atom off, or where the whole molecule, if it ignored its neighbours, would fill most sites but leaves within a second, as the further step that uses that state up takes a second or no time. Where r²SCAN+rVV10 has a by-product leave within that second, its calculated exit is the further step, and gives no range. By our own criterion the inhibitor stays where a lone molecule takes the layer's form within 100 s at 100 Pa, and then can't return to the gas within a second. A form that loses an H to a metal, or an acidic one to a bare metallic nitride's N or a metal's adsorbed O (whose hop to the metal is assumed), stays instead unless it's over 0.2 eV uphill in free energy, with that H adsorbed or gone as H₂ at 0.1 Pa, and always where we lack the H's energy. The layer is then taken to be complete, unless heat removes one of its molecules, or takes one over the top of a scission on a metal (other than a β hydrogen's), within a second, which may only thin it, and the precursor then has no rate. Nor has it where a form that wouldn't last crosses such a top, or loses one of two fragments other than H, sooner than it returns to the gas. Otherwise, where no form stays the surface is taken to be clean, though a few molecules may still break there, and where only another form does, whose layer wasn't calculated, the precursor has no rate. A layer is full by our own cut-off on what a further molecule gains, and a missing molecule's site is as it was before the inhibitor came. Further bonds, cross-links and reactions of a molecule's leftover ligands are left out, and only a few sorts of loss were searched. A form that has given off a by-product is assumed not to return, though on a hydroxylated oxide it might, by taking a neighbouring OH's proton.", "the_inhibitor's_fate": {"Ru(0001)": {"note": "These leave out its decomposition, which has no calculated rate.", "r²SCAN+rVV10": ["stays unless it decomposes", "stays unless it decomposes", "stays unless it decomposes"], "rev-vdW-DF2": ["stays unless it decomposes", "stays unless it decomposes", "stays unless it decomposes"], "optB88-vdW": ["stays unless it decomposes", "stays unless it decomposes", "stays unless it decomposes"]}, "SiO₂": {"r²SCAN+rVV10": ["reacts too slowly to stay", "reacts too slowly to stay", "reacts too slowly to stay"], "rev-vdW-DF2": ["reacts too slowly to stay", "reacts too slowly to stay", "reacts too slowly to stay"], "optB88-vdW": ["reacts too slowly to stay", "reacts too slowly to stay", "reacts too slowly to stay"], "HSE06-D3(BJ)": ["reacts too slowly to stay", "reacts too slowly to stay", "reacts too slowly to stay"], "ωB97M-V": ["reacts too slowly to stay", "reacts too slowly to stay", "reacts too slowly to stay"]}}, "log10_of_the_precursor's_uptake_on_Ru(0001)_over_that_on_SiO₂": {"without the inhibitor": {"r²SCAN+rVV10": [0.0, 0.0, 0.0], "rev-vdW-DF2": [0.0, 0.0, 0.0], "optB88-vdW": [0.0, 0.0, 0.0], "spread": [0.0, 0.0, 0.0]}}, "at_250_C": {"without the inhibitor": "By r²SCAN+rVV10, on Ru(0001) the precursor binds by 3.5 eV and stays, and is assumed to be taken up at every collision, which is an upper limit, as any barrier on its way in is left out. On SiO₂ the precursor is taken up by reacting (O–H* + HfCp(NMe₂)₃ → O–Hf(C₅H₅)(NMe₂)₂* + HNMe₂), at about 10^4 s⁻¹. Its calculated uptake is within tenfold on the two by all 3 methods. It's over 1 s⁻¹ on both by all 3 methods."}}}